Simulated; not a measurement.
{"formula": "Zr2Ta4Sn3C3", "space_group": "C2/c", "property": "plasma frequency and Fermi velocity", "method": {"name": "r²SCAN", "program": "The DFT code and BoltzTraP2 26.3.1", "known_error": "In our tests on 28 metals, its plasma frequencies missed the measured ones by 13% in the median and were mostly too high, most of all in the magnets Fe and FeSn, at 1.7 and 2.6 times the measured."}, "notes": ["BoltzTraP2 interpolated the bands from 2913 irreducible k-points. The sums over the Fermi surface are at 300 K, without spin–orbit coupling. The plasma frequency is Drude's, unscreened. All electrons are taken to have one mean free path λ, which isn't calculated. Correlations that make electrons heavier are left out.", "The remaining notes are on the crystal's structure and ground state.", "r²SCAN puts grey tin, the reference for Sn, about 0.1 eV per atom too far below white tin, the metal (against the real difference in Mehl et al., arXiv:2010.07168). So a metal's formation energy can be about 0.1 eV too high for each Sn atom, as our fit to measured intermetallics also finds, with a wide scatter. That changes its energy above the hull only where elemental Sn is a competing phase."], "values": {"plasma_frequency_eV": 3.94, "rms_fermi_velocity_1e5_m_per_s": 4.33, "resistivity_times_mean_free_path_1e-16_ohm_m2": 15.6, "lowest_plasma_frequency_eV": 2.01, "highest_plasma_frequency_eV": 4.64, "resistivity_times_mean_free_path_along_best_axis_1e-16_ohm_m2": 11.7, "resistivity_times_mean_free_path_along_worst_axis_1e-16_ohm_m2": 46.0}, "structure": {"cell": {"a": 9.82, "b": 5.669, "c": 14.454, "beta": 103.3}, "sites": [["Zr", "8f", 0.0494, 0.0808, 0.907], ["Ta", "8f", 0.1108, 0.4108, 0.0803], ["Ta", "8f", 0.2255, 0.4203, 0.4196], ["Sn", "4e", 0, 0.5569, 0.25], ["Sn", "8f", 0.1803, 0.0951, 0.2514], ["C", "4c", 0.25, 0.25, 0], ["C", "8f", 0.0853, 0.2556, 0.5]], "relaxed_in": "r²SCAN", "starting_structure": "a calculated one from the Open Quantum Materials Database"}, "ground_state": {"method": "r²SCAN", "program": "dft", "energy_above_hull_meV_per_atom": 83, "magnetic_order": "none"}, "notes_on_the_results": {"notes": ["The plasma frequency is 4.64 eV along a, 4.58 along b and 2.01 normal to the ab plane, with a root mean square of 3.94. On their own k-mesh, these sums have 0.52 states per eV and atom at the Fermi level.", "The resistivity times λ is 11.7 × 10⁻¹⁶ Ω m² along a, 11.7 along b and 46.0 normal to the ab plane, with a harmonic mean of 15.6."]}, "run_times": {"this_property": ["r²SCAN single point with band energies, 13 runs (24 atoms, 120 k-points): from 35 s (bands at 57 k-points) to 2.7 min (bands at 728 k-points) on 16 vCPUs, summing to 24 min.", "BoltzTraP2, band interpolation and Boltzmann transport, 5 runs (24 atoms): from 4 s (12 bands, 418 irreducible k-points) to 47 s (12 bands, 2,913 irreducible k-points) on 4 vCPUs (AMD EPYC), summing to 69 s.", "Together these used 6.5 vCPU-hours."]}}